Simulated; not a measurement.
{"formula": "SrCa2ZnF8", "space_group": "P2/m", "property": "infrared spectrum", "method": {"name": "r²SCAN, from the harmonic vibrations at Γ and the Born charges", "program": "dft", "known_error": "In our tests of r²SCAN on 200 measured infrared and Raman lines of 41 crystals, half of the frequencies were within 1.6% and nine in ten within 7%, soft ones worst, but no intensity was compared with a measurement."}, "notes": ["By symmetry, the optical modes are 8Ag + 7Bg, seen in Raman spectra alone; and 7Au + 11Bu, seen in infrared spectra alone.", "Only a few kinds of bond are examined in naming a mode's motion, so it may also stretch others.", "The lines are at their harmonic, transverse frequencies. Stability away from Γ wasn't calculated. Intensities are areas, averaged over directions and for a mole of the formula as it's written. A relative one has the largest as 100, and is null where symmetry forbids the line. Brackets give the direction of the field that is absorbed. Only the main shares of the kinetic energy are given.", "The remaining notes are on the crystal's structure and ground state.", "The gap of a halide in r²SCAN is typically 25 to 35% too narrow, by our tests."], "caution": "Some of these results are doubtful; see the notes after them.", "structure": {"cell": {"a": 3.96, "b": 7.546, "c": 5.394, "beta": 94.49}, "sites": [["Sr", "1a", 0, 0, 0], ["Ca", "2l", 0.5, 0.2639, 0.5], ["Zn", "1b", 0, 0.5, 0], ["F", "2m", 0.4885, 0, 0.7345], ["F", "2n", 0.4381, 0.5, 0.2313], ["F", "4o", 0.0345, 0.2755, 0.753]], "relaxed_in": "r²SCAN", "starting_structure": "a calculated one from the Alexandria database"}, "values": {"infrared_active_lines": 18, "strongest_line_cm-1": 259, "its_intensity_km_per_mol": 693, "total_intensity_km_per_mol": 2994, "highest_polar_longitudinal_frequency_cm-1": 460, "lines": [{"frequency_cm-1": 65, "symmetry": "Bg", "relative_intensity": null, "raman_active": true, "kinetic_energy": "F 96%", "motion": "stretches Zn–F antisymmetrically"}, {"frequency_cm-1": 66, "symmetry": "Bu (⊥ b)", "relative_intensity": 12, "raman_active": false, "kinetic_energy": "Zn 64%, F 29%", "motion": "bends ZnF₆ groups"}, {"frequency_cm-1": 88, "symmetry": "Bu (⊥ b)", "relative_intensity": 9, "raman_active": false, "kinetic_energy": "F 71%"}, {"frequency_cm-1": 125, "symmetry": "Bu (⊥ b)", "relative_intensity": 4, "raman_active": false, "kinetic_energy": "Sr 44%, F 29%, Zn 22%"}, {"frequency_cm-1": 139, "symmetry": "Bg", "relative_intensity": null, "raman_active": true, "kinetic_energy": "Ca 88%"}, {"frequency_cm-1": 147, "symmetry": "Bu (⊥ b)", "relative_intensity": 12, "raman_active": false, "kinetic_energy": "F 50%, Sr 36%"}, {"frequency_cm-1": 149, "symmetry": "Au (∥ b)", "relative_intensity": 14, "raman_active": false, "kinetic_energy": "Zn 32%, Ca 26%, Sr 24%"}, {"frequency_cm-1": 149, "symmetry": "Ag", "relative_intensity": null, "raman_active": true, "kinetic_energy": "F 99%", "motion": "turns ZnF₆ groups"}, {"frequency_cm-1": 183, "symmetry": "Au (∥ b)", "relative_intensity": 2, "raman_active": false, "kinetic_energy": "Zn 45%, Sr 43%"}, {"frequency_cm-1": 184, "symmetry": "Bu (⊥ b)", "relative_intensity": 30, "raman_active": false, "kinetic_energy": "Ca 45%, F 34%, Zn 20%"}, {"frequency_cm-1": 190, "symmetry": "Bg", "relative_intensity": null, "raman_active": true, "kinetic_energy": "F 82%, Ca 18%"}, {"frequency_cm-1": 211, "symmetry": "Bg", "relative_intensity": null, "raman_active": true, "kinetic_energy": "Ca 63%, F 37%"}, {"frequency_cm-1": 217, "symmetry": "Bu (⊥ b)", "relative_intensity": 29, "raman_active": false, "kinetic_energy": "F 74%, Sr 24%"}, {"frequency_cm-1": 238, "symmetry": "Au (∥ b)", "relative_intensity": 26, "raman_active": false, "kinetic_energy": "F 91%", "motion": "bends ZnF₆ groups"}, {"frequency_cm-1": 240, "symmetry": "Ag", "relative_intensity": null, "raman_active": true, "kinetic_energy": "F 53%, Ca 47%"}, {"frequency_cm-1": 241, "symmetry": "Bu (⊥ b)", "relative_intensity": 83, "raman_active": false, "kinetic_energy": "F 68%, Zn 16%"}, {"frequency_cm-1": 259, "symmetry": "Au (∥ b)", "relative_intensity": 100, "raman_active": false, "kinetic_energy": "F 57%, Ca 40%"}, {"frequency_cm-1": 260, "symmetry": "Bg", "relative_intensity": null, "raman_active": true, "kinetic_energy": "F 97%"}, {"frequency_cm-1": 272, "symmetry": "Bu (⊥ b)", "relative_intensity": 60, "raman_active": false, "kinetic_energy": "F 82%", "motion": "bends ZnF₆ groups"}, {"frequency_cm-1": 275, "symmetry": "Bg", "relative_intensity": null, "raman_active": true, "kinetic_energy": "F 80%, Ca 20%", "motion": "turns ZnF₆ groups"}, {"frequency_cm-1": 278, "symmetry": "Ag", "relative_intensity": null, "raman_active": true, "kinetic_energy": "F 100%"}, {"frequency_cm-1": 293, "symmetry": "Bu (⊥ b)", "relative_intensity": 22, "raman_active": false, "kinetic_energy": "Ca 67%, Zn 18%"}, {"frequency_cm-1": 294, "symmetry": "Ag", "relative_intensity": null, "raman_active": true, "kinetic_energy": "F 88%", "motion": "stretches Zn–F antisymmetrically"}, {"frequency_cm-1": 313, "symmetry": "Bu (⊥ b)", "relative_intensity": 14, "raman_active": false, "kinetic_energy": "F 79%, Sr 18%"}, {"frequency_cm-1": 319, "symmetry": "Au (∥ b)", "relative_intensity": 0, "raman_active": false, "kinetic_energy": "F 96%"}, {"frequency_cm-1": 342, "symmetry": "Ag", "relative_intensity": null, "raman_active": true, "kinetic_energy": "F 91%", "motion": "bends ZnF₆ groups"}, {"frequency_cm-1": 344, "symmetry": "Bg", "relative_intensity": null, "raman_active": true, "kinetic_energy": "F 96%", "motion": "bends ZnF₆ groups"}, {"frequency_cm-1": 353, "symmetry": "Au (∥ b)", "relative_intensity": 2, "raman_active": false, "kinetic_energy": "F 97%"}, {"frequency_cm-1": 354, "symmetry": "Ag", "relative_intensity": null, "raman_active": true, "kinetic_energy": "F 95%"}, {"frequency_cm-1": 370, "symmetry": "Bu (⊥ b)", "relative_intensity": 8, "raman_active": false, "kinetic_energy": "F 96%"}, {"frequency_cm-1": 382, "symmetry": "Au (∥ b)", "relative_intensity": 4, "raman_active": false, "kinetic_energy": "F 89%", "motion": "bends ZnF₆ groups"}, {"frequency_cm-1": 403, "symmetry": "Ag", "relative_intensity": null, "raman_active": true, "kinetic_energy": "F 93%"}, {"frequency_cm-1": 419, "symmetry": "Ag", "relative_intensity": null, "raman_active": true, "kinetic_energy": "F 81%, Ca 19%", "motion": "stretches Zn–F symmetrically"}]}, "ground_state": {"method": "r²SCAN", "program": "dft", "energy_above_hull_meV_per_atom": 68, "magnetic_order": "none"}, "notes_on_the_results": {"notes": ["The second strongest line, at 241 cm⁻¹, is 83% as strong as the strongest, so a small error could make them change places.", "The Born charges, as means over directions and each element's atoms, are 2.42 for Sr, 2.37 for Ca, 2.32 for Zn and −1.18 for F."]}, "run_times": {"this_property": ["r²SCAN DFPT Γ-point phonons, permittivity and Born charges with their ground state (12 atoms, 60 k-points, further k-points of its own for the field's response): 46 s on 16 vCPUs (Intel Xeon)."]}}